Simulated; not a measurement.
{"formula": "Na4TlCl5", "space_group": "Immm", "property": "band gap", "method": {"name": "HSE06, without phonons or spin–orbit coupling, but for the values that name the coupling", "program": "dft", "known_error": "In our tests on ten halides of Tl or Pb, HSE06 without spin–orbit coupling missed the measured gap by 0.3 eV on average, either way."}, "notes": ["HSE06's band edges were sought on its k-mesh, at points where the ground state's bands lie at or near their edges, and where its own levels pointed to a narrower gap. So a place that symmetry doesn't fix is usually taken from those bands, and is only rough.", "The change that spin–orbit coupling makes to the gap is from HSE06 made self-consistent with it.", "In our tests on five halides of Tl or Pb, HSE06's gap with the coupling was 0.4 to 1.0 eV narrower than the measured one.", "Coordinates of k are in the reciprocal axes of the conventional cell."], "structure": {"cell": {"a": 3.986, "b": 5.883, "c": 20.561}, "sites": [["Na", "4i", 0, 0, 0.2075], ["Na", "4i", 0, 0, 0.3962], ["Tl", "2a", 0, 0, 0], ["Cl", "2d", 0.5, 0, 0.5], ["Cl", "4j", 0.5, 0, 0.1168], ["Cl", "4j", 0.5, 0, 0.3022]], "relaxed_in": "r²SCAN+rVV10", "starting_structure": "a calculated one from the Alexandria database"}, "values": {"band_gap_eV": 3.81, "gap_type": "indirect, but nearly direct", "valence_top_at": "near k = (0.3, 0.5, 0.5)", "conduction_bottom_at": "zone-boundary point k = (0.5, 0.5, 0)", "least_direct_gap_eV": 3.83, "least_direct_gap_at": "zone-boundary point k = (0.5, 0.5, 0)", "band_gap_with_spin_orbit_eV": 3.56, "least_direct_gap_with_spin_orbit_eV": 3.57}, "ground_state": {"method": "r²SCAN+rVV10", "program": "dft", "energy_above_hull_meV_per_atom": 43, "band_gap_eV": 3.3, "band_gap_with_spin_orbit_eV": 3.04, "magnetic_order": "none"}, "run_times": {"this_property": ["HSE06 single point with band energies, 2 runs (10 atoms): 6 s (25 k-points, bands at 5 k-points) and 7 s (15 k-points, bands at 3 k-points) on 16 vCPUs.", "HSE06+SOC single point with band energies (10 atoms, 15 k-points, bands at 3 k-points): 21 s on 16 vCPUs (AMD EPYC).", "Together these used 9.1 vCPU-minutes."]}}